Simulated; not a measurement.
{"formula": "RhGa", "space_group": "Pm-3m", "property": "a structure, formation energy and energy above competing phases from up to four learned potentials", "method": {"name": "a look by learned potentials, starting from the crystal as relaxed in r²SCAN", "program": "UPET 0.3.1; MACE 0.3.16; ASE 3.30", "run_in": "the learned potential PET-MAD", "as_run": ["Learned potentials relaxed the crystal again, with its symmetry kept, so the structure and all values here come from their relaxations and not from DFT's. They give no moments and no gap. This is PET-MAD's structure."], "in_general": "Up to four learned potentials, and not DFT, relax the crystal, its elements and its likeliest competing phases: PET-MAD 1.6 and PET-OMATPES, which learned r²SCAN, and PET-OMat and MACE-MPA-0, which learned PBE. The first that suits it gives the values. None has dispersion or tells magnetic orders apart. For nine in ten dense, nonmagnetic crystals, volume was within 1% of r²SCAN's, and energy above competing phases within 25 meV per atom. ASE relaxes each structure, and our own scripts compare their energies. A gas is taken as a solid, with a fixed correction to r²SCAN's gas in the potentials that learned that functional."}, "notes": ["potential | learned from | space group | volume (Å³ per atom) | formation energy (eV per atom) | height above the lowest mixture (meV per atom)", "Fixed settings of the potentials' relaxations of a crystal and its competing phases, unless a run says otherwise: BFGS moves the atoms and the cell together, in steps of up to 0.15 Å, until the forces are under 0.003 eV/Å or ten energies in a row lie within 0.04 meV per atom. It stops after 300 steps, or fewer in a cell of over 20 atoms, and has then settled only if its energy moved by under 2 meV per atom in the last fifth of those steps."], "values": {"volume_in_a_learned_potential_at_its_own_relaxed_structure_in_Å³_per_atom": 13.46, "formation_energy_in_a_learned_potential_at_its_own_relaxed_structures_in_eV_per_atom": -0.744, "energy_above_competing_phases_in_a_learned_potential_at_its_own_relaxed_structures_in_meV_per_atom": -57}, "structure": {"cell": {"a": 3.003}, "sites": [["Rh", "1a", 0, 0, 0], ["Ga", "1b", 0.5, 0.5, 0.5]], "relaxed_in": "r²SCAN", "starting_structure": "a measured one from the Crystallography Open Database"}, "notes_on_the_results": {"notes": ["Learned potentials relaxed the crystal again, with its symmetry kept, so the structure and all values here come from their relaxations and not from DFT's. They give no moments and no gap. This is PET-MAD's structure.", "Relaxed RhGa: space group Pm-3m, 2 atoms in the primitive cell, 13.46 Å³ per atom, 10.65 g/cm³", "{\"group\": \"Pm-3m\", \"cell\": {\"a\": 2.997}, \"sites\": [[\"Rh\", \"1a\", 0, 0, 0], [\"Ga\", \"1b\", 0.5, 0.5, 0.5]]}", "Neighbours: Rh has 8 Ga at 2.60 Å and 6 Rh at 3.00 Å. Ga has 8 Rh at 2.60 Å and 6 Ga at 3.00 Å.", "PET-MAD | r²SCAN | Pm-3m | 13.46 | −0.744 | −57", "PET-OMATPES | r²SCAN | Pm-3m | 13.58 | −0.722 | −55", "PET-OMat | PBE | Pm-3m | 14.03 | −0.662 | −58", "MACE-MPA-0 | PBE | Pm-3m | 13.97 | −0.705 | −66", "Each potential's energies are on its own scale. It relaxed the elements too, and the listed phases that were likeliest to compete: 3 compounds of other formulas. In PET-MAD the energy above these competing phases is −57 meV per atom, which is the height above the mixture.", "In each potential, the lowest mixture is 50% Rh₅Ga₆ (from Alexandria, space group Immm) and 50% Rh₆Ga₅ (from Alexandria, space group Immm), by atoms.", "Relaxing the crystal took 2 steps in PET-MAD, 2 steps in PET-OMATPES (from PET-MAD's result), 3 steps in PET-OMat and 3 steps in MACE-MPA-0."]}, "run_times": {"this_calculation": ["The learned potentials MACE-MPA-0, PET-MAD, PET-OMat and PET-OMATPES, relaxation in each, 8 runs: from 11 s (2 atoms) to 27 s (7 atoms) on 4 vCPUs, summing to 3.0 min."]}}